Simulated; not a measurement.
{"formula": "Sr2AuAs", "space_group": "Amm2", "property": "optical response and colour of a metal", "method": {"name": "r²SCAN+rVV10", "program": "dft", "known_error": "In our tests on 21 metals, its reflectance near 633 nm missed the measured one by 4 percentage points in the median, but by 19 to 28 in copper, TiN and AuAl₂, and in an earlier test by 38 in VN."}, "notes": ["The spectrum is that of independent particles, without local fields or spin–orbit coupling. The free electrons' damping isn't calculated, but taken as 0.1 eV. The transitions between bands are smeared by 0.1 eV, and their lifetimes, which would smooth peaks and dips, are left out.", "A reflectance is a flat surface's at normal incidence, and the colour is that of its mirror reflection in daylight. They and ε are means over polarisations. The film is free-standing and has that mean ε, and the sunlight is AM1.5G. The sphere is far smaller than the wavelength, and a value for a range is a mean over photon energy. The dip is the lowest clear local minimum from 390 to 750 nm, and its place is only rough.", "r²SCAN+rVV10 puts the filled d bands of Au too high, so any transitions from them begin too low, in a true metal by some tenths of an eV."], "caution": "Some of these results are doubtful; see the notes after them.", "structure": {"cell": {"a": 4.585, "b": 4.275, "c": 11.576}, "sites": [["Sr", "2a", 0, 0, 0], ["Sr", "2b", 0.5, 0, 0.272], ["Au", "2a", 0, 0, 0.7198], ["As", "2b", 0.5, 0, 0.5533]], "relaxed_in": "r²SCAN+rVV10", "starting_structure": "a calculated one from the Alexandria database"}, "values": {"unscreened_plasma_energy_of_free_electrons_eV": null, "polarisation_of_plasmon_and_onset": "none, as they are those of the mean ε", "lowest_plasmon_eV": null, "interband_onset_eV": null, "reflectance_percent": {"450 nm": 40, "550 nm": 40, "633 nm": 36, "650 nm": 36}, "permittivity_at_633_nm": {"ε1": 12, "ε2": 9.7}, "dip_in_reflectance": {"wavelength_nm": 420, "reflectance_percent": 38}, "interband_ε2": {"0.5 eV": 11, "0.75 eV": 8.2, "1 eV": 5.0, "1.25 eV": 5.5, "1.5 eV": 5.7, "2 eV": 9.6, "3 eV": 11, "5 eV": 6.1}, "colour_CIELAB": {"L*": 69, "a*": -6, "b*": -1, "C*": 6}, "sunlight_absorbed_by_an_opaque_piece_percent": 63, "daylight_through_a_10_nm_film_percent": 32, "width_of_hyperbolic_range_eV": 0.0, "absorption_of_a_small_sphere_in_water_um2_per_um3": {"400 to 700 nm": 10, "700 to 1350 nm": 3.5}, "mean_interband_ε2_from_800_to_2500_nm": 6.9}, "ground_state": {"method": "r²SCAN+rVV10", "program": "dft", "energy_above_hull_meV_per_atom": 71, "magnetic_order": "none"}, "notes_on_the_results": {"notes": ["In this method it is a semimetal, whose few free carriers depend on how the Fermi level is smeared. Their plasma energy comes out about 0.6 eV (0.3 along a, 0.8 along b and 0.3 along c), which is too rough to count as a value, and the plasmon gets none either.", "Up to 8 eV, the mean ε₂ of the transitions between bands has local peaks of 12 at 0.6 eV and 18 at 2.4 eV. It is already over 1 at 0.3 eV, the lowest energy that is looked at, so no onset is given.", "At 633 nm, by axis, ε is 14 + 16i along a, 8.2 + 3.2i along b and 13 + 9.6i along c. Depending on the polarisation, it reflects 45% along a, 25% along b and 38% along c, a contrast of 20 points.", "The absorption of a small sphere of it in water has no strong, clear peak between 0.5 and 5 eV, but rises to 64 μm² per μm³ by 5 eV. The sphere's plasmon needs ε₁ near −3.5 and a small ε₂.", "From 3.12 eV to 6.19 eV, ε₁ is negative for one polarisation and positive for another, and that is the widest of several such stretches. But to count as hyperbolic it has to be larger in size than ε₂ in both, and no such range is 0.05 eV wide. Within that stretch it comes nearest at 3.68 eV, where ε is −2.1 + 7.6i along a, 5.9 + 8.4i along b and −3.9 + 7.2i along c.", "The remaining notes are on the crystal's structure and ground state.", "Another structure of this formula, one from the Materials Project in space group Fm-3m, lies 33 meV per atom below the crystal.", "The ground state's bands, in r²SCAN+rVV10, touch or overlap only slightly, and that functional can close a real gap."]}, "run_times": {"this_property": ["r²SCAN+rVV10 single point with independent-particle optics (4 atoms, 560 k-points, 140-point k-mesh for the optics, 69 bands, k·p interpolation between the k-points): 92 s on 4 vCPUs (Intel Xeon)."]}}